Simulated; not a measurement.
{"formula": "La5P4Te", "space_group": "Immm", "property": "orbital make-up of the electronic states", "method": {"name": "r²SCAN+rVV10, with Löwdin's projections of the states", "program": "our DFT code", "known_error": "In our tests on 61 crystals, our DFT code and VASP agreed within 0.05 eV on a centre and 1 point on a share nine times in ten, but another choice of orbitals often changes a share by 10 to 60% of itself, and typically moves a centre by 0.1 eV, or by 0.3 for an early metal's d and 0.7 for a metal's p."}, "notes": ["Our DFT code projects the states on free atoms' orbitals, made orthogonal by Löwdin's method, and our own script averages over energy, so counts and shares are approximate.", "A shell's centre is the mean energy of the middle 80% of its filled states, over all its element's atoms, and its marks are the means around their 10% and 90% points. Its count includes its share of the bonds, so a formally empty shell has one too.", "Energies are from the Fermi level, and states are counted down to −12 eV, or −17 for La 5d, P 3p, Te 5s and Te 5p. A shell may have gaps between its marks, so its centre is a mean and needn't be a level. Weight in a distant band can pull a mark far out, and the centre too.", "Densities of states are of both spins, and are converged to about 5%, except beside narrow peaks and in dips. Those at the Fermi level are averaged over about 0.1 eV, so beside a steep edge they take in its tail.", "The rest of the states lies in shells that aren't named, such as most elements' outer s, or in no orbital, as between the atoms. Most metals' empty p shells aren't projected on, so their neighbours' counts and shares take in part of that weight.", "The d shell of La is wide enough to take in part of the neighbours' states, so its weight in the filled states and at the Fermi level can be too high.", "The f shell of La is empty in the free atom, so its count is mixed in from other states, and its weight in the filled states and at the Fermi level depends much on the projection.", "These states are calculated without spin–orbit coupling, which would split Te 5p."], "values": {"filled_shells": {"La 5d": {"electrons_per_atom": 2.0, "centre_eV": null, "lower_mark_eV": null, "upper_mark_eV": -1.2}, "La 4f": {"electrons_per_atom": 0.2, "centre_eV": -2.07, "lower_mark_eV": -5.2, "upper_mark_eV": -1.0}, "P 3p": {"electrons_per_atom": 3.9, "centre_eV": -2.26, "lower_mark_eV": -3.2, "upper_mark_eV": -1.6}, "Te 5s": {"electrons_per_atom": 1.5, "centre_eV": -11.84, "lower_mark_eV": -12.1, "upper_mark_eV": -11.4}, "Te 5p": {"electrons_per_atom": 4.3, "centre_eV": -3.62, "lower_mark_eV": -4.4, "upper_mark_eV": -2.4}}, "states_at_the_fermi_level_per_eV_per_atom": 0.23, "mean_states_per_eV_per_atom_in_ranges_from_the_fermi_level": {"−1.5 to 0 eV": 0.16, "−0.3 to 0 eV": 0.2, "0 to 0.3 eV": 0.27, "0 to 1.5 eV": 0.56}, "shares_at_the_fermi_level_percent": {"La 5d": 77, "P 3p": 9, "La 4f": 9, "Te 5p": 2, "the rest": 4}, "states_at_the_fermi_level_per_eV_per_atom_of_its_element": {"La 5d": 0.35, "La 4f": 0.039, "P 3p": 0.053, "Te 5s": 0.001, "Te 5p": 0.037}}, "structure": {"cell": {"a": 4.307, "b": 6.152, "c": 21.736}, "sites": [["La", "2a", 0, 0, 0], ["La", "4i", 0, 0, 0.1987], ["La", "4i", 0, 0, 0.3883], ["P", "4j", 0.5, 0, 0.0996], ["P", "4j", 0.5, 0, 0.2971], ["Te", "2d", 0.5, 0, 0.5]], "relaxed_in": "r²SCAN+rVV10", "starting_structure": "a calculated one from the Alexandria database"}, "ground_state": {"method": "r²SCAN+rVV10", "program": "our DFT code", "energy_above_hull_meV_per_atom": 20, "magnetic_order": "none"}, "notes_on_the_results": {"notes": ["Part of La 5d lies far down, among the s bands, which pull its lower mark down to −8.4 eV, and can pull its centre too, which comes out at −2.95 eV, so neither is given as a value.", "Within 1.5 eV of the Fermi level the density of states, per eV and atom and averaged over about 0.1 eV, is highest (0.99) at the upper end of that range. Unaveraged, it is under 0.002, as in a gap or a very light band, from about −1.04 to −0.84 eV."]}, "run_times": {"this_property": ["Our DFT code, r²SCAN+rVV10 single point with density of states (10 atoms, 9×9×9 k-mesh, 16×16×16 k-mesh for the density of states): 81 s on 16 vCPUs (AMD EPYC)."]}}